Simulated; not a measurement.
{"formula": "Ba2NdMoO6", "space_group": "P-1", "property": "magnetic ordering temperature, exchange couplings and magnons", "method": {"name": "r²SCAN+U (U = 2.7 eV on Mo) fit to collinear orders' energies, with a classical Monte Carlo", "program": "Our DFT code and UppASD 6.0.2", "known_error": "On oxides and fluorides with a U it was mostly too low, and came within a quarter of the measured ordering temperature for 7 of 9 in our first test but only 1 of 11 in a second, where it gave 0.1 to 2 times the measured one, and it was far too high for a ferromagnetic iodide."}, "notes": ["The couplings are from the energies of collinear orders, with the relaxed crystal held. 28 runs were made, in cells of up to 40 atoms. The k-meshes have 32 to 75 points.", "The magnons are from linear spin-wave theory without anisotropy.", "The Curie–Weiss temperature is much rougher than an ordering temperature, and can have the wrong sign where couplings compete.", "A coupling's neighbours are the number of such pairs that an atom of its first site has, on average.", "With the same couplings, quantum spins S would have mean-field and Curie–Weiss temperatures (S + 1)/S times as large as these classical ones.", "With a U the couplings and magnons may still be too strong. Classical spins order too low, which can hide that in the temperature.", "The remaining notes are on the crystal's structure and ground state.", "The crystal's structure is within 0.1 Å of space group C2/m.", "Nd is calculated as trivalent, with its 4f electrons held in the core, so their moment and levels are left out. Its PAW file is pslibrary's, regenerated with an added f projector that was set by agreement with VASP.", "The gap in r²SCAN+U may be too narrow, but a U on Mo or W can also open a gap in a crystal that is really a metal.", "r²SCAN+U can choose the wrong magnetic order, or give one to a crystal that really has none.", "A U can give moments to a compound with one d electron that really has none, as it does the metal SrVO₃, and VO₂, whose ions really pair."], "values": {"neel_temperature_without_4f_moments_K": 28, "mean_field_temperature_without_4f_moments_K": 51, "curie_weiss_temperature_without_4f_moments_K": -53, "model_keeps_the_order": true, "magnon_bandwidth_meV": 27, "fastest_magnon_speed_km_per_s": 18, "slowest_magnon_speed_km_per_s": 2.4, "mean_spins_with_what_they_induce_μB": {"Mo": 1.0}, "chief_couplings": [{"pair": "Mo–Mo", "distance_Å": 6.01, "neighbours": 2, "spins": "parallel", "J_meV": 0.12}, {"pair": "Mo–Mo", "distance_Å": 6.01, "neighbours": 2, "spins": "opposed", "J_meV": 0.03}, {"pair": "Mo–Mo", "distance_Å": 6.04, "neighbours": 2, "spins": "parallel", "J_meV": 0.1}, {"pair": "Mo–Mo", "distance_Å": 6.04, "neighbours": 2, "spins": "opposed", "J_meV": 0.05}, {"pair": "Mo–Mo", "distance_Å": 6.08, "neighbours": 2, "spins": "opposed", "J_meV": -4.01}, {"pair": "Mo–Mo", "distance_Å": 6.12, "neighbours": 2, "spins": "opposed", "J_meV": -2.8}, {"pair": "Mo–Mo", "distance_Å": 8.62, "neighbours": 2, "spins": "parallel", "J_meV": -0.15}, {"pair": "Mo–Mo", "distance_Å": 8.64, "neighbours": 2, "spins": "parallel", "J_meV": -0.17}]}, "structure": {"cell": {"a": 6.042, "b": 6.007, "c": 6.081, "alpha": 59.7, "beta": 59.82, "gamma": 88.65}, "sites": [["Ba", "2i", 0.2591, 0.7552, 0.4929], ["Nd", "1a", 0, 0, 0], ["Mo", "1e", 0.5, 0.5, 0], ["O", "2i", 0.2177, 0.6636, 0.055], ["O", "2i", 0.3013, 0.2394, 0.4643], ["O", "2i", 0.3039, 0.2341, -0.0021]], "relaxed_in": "r²SCAN+U (U = 2.7 eV on Mo)", "starting_structure": "a measured one from the Crystallography Open Database"}, "measured": ["The measured magnetic order is antiferromagnetic, with both Nd and Mo moments ordered, at low temperature (quoted by Collins and Cussen, Journal of Solid State Chemistry, 2013). The calculation holds the 4f electrons of Nd in the core, and so leaves out their moments.", "The measured Néel temperature is 15 ± 1 K (quoted by Collins and Cussen, Journal of Solid State Chemistry, 2013). The calculation holds the 4f electrons of Nd in the core, and so leaves out their moments.", "A real order can be non-collinear, or repeat over a longer distance than any of the few arrangements that are calculated."], "ground_state": {"method": "r²SCAN+U", "program": "our DFT code", "energy_above_hull_meV_per_atom": 4, "magnetic_order_without_4f_moments": "antiferromagnetic"}, "notes_on_the_results": {"notes": ["They are fitted to E = −Σ J e·e over pairs of unit vectors, so a positive J favours parallel spins. There are 9 couplings, out to 8.6 Å, which take in those of longer bonds. Of the couplings, 1 is too small to tell from none, and taken as none. The fit misses the energies by 0.03 meV per spin, where those energies span 14 meV per spin. The 4f spins of Nd are left out, since those electrons are held in the core. So these results are for the other spins alone. In the real crystal the 4f spins couple to those, which can change the order, its temperature and its magnons, most where the other spins' own couplings are weak.", "All of one atom's couplings add up to: Mo +13.3 meV. In such a sum each counts as positive where it favours this order. In the model, parallel spins lie 13 meV per spin above this order, with the structure held.", "In the model this order is stable against every small turn, so no spiral, canting or other order lies lower."]}, "run_times": {"this_property": ["Our DFT code, r²SCAN+U single point, 28 runs (spin-polarised): from 13 s (20 atoms, 64 k-points) to 47 s (40 atoms, 32 k-points) on 16 vCPUs (AMD EPYC), summing to 13 min.", "UppASD, classical Heisenberg Monte Carlo temperature scan with the model's ground state and spin waves (2 spins and 16 couplings per cell, supercells of some thousands of spins): 22 s on 16 vCPUs (AMD EPYC).", "Together these used 3.7 vCPU-hours."]}}